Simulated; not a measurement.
{"series": "Monolayers with Hg on the site of a cation", "what_changes": "the host", "about": "These values are gathered from the members' own records, and the series may have further members that aren't given here. A pair of members is compared in the methods that have both. The methods disagree on it if two put it in opposite orders, each by more than any stated margin, and it's otherwise too close to tell if one is within that margin. Signs are counted likewise. A percentage is null where the mean size is within the margin. Agreement between methods doesn't show that they're right.", "quantities": [{"quantity": "the neutral defect's formation energy, with every element from its own phase, in eV", "methods_and_checks": ["Plane-wave DFT, of single defects or pairs in free-standing monolayers, in cells of 72 to 252 sites at Γ, with no spin–orbit coupling. Each charge's lowest shape and spin was searched for, and charged cells are corrected to a lone defect. HSE06, r²SCAN+rVV10 and rev-vdW-DF2 are relaxed on their own lattices. The screened hybrid, whose exact exchange follows the sheet's screening, is a single point on HSE06's structure. X_Y is X on a site of Y, v a vacancy, ad an adatom and i an interstitial. The levels missed their lab check, by about 15% of the gap against 12 that were measured on substrates, and ordered those no better than chance. HSE06's type of doping was right in 24 of 26 cases. No formation energy was checked against a measurement."], "members": [{"member": "Hg_Mo in MoS₂", "HSE06": 7.82, "r²SCAN+rVV10": 7.39, "rev-vdW-DF2": 7.33}, {"member": "Hg_W in WS₂", "HSE06": 7.6, "r²SCAN+rVV10": 7.23, "rev-vdW-DF2": 7.16}, {"member": "Hg_W in WSe₂", "HSE06": 6.22, "r²SCAN+rVV10": 5.82, "rev-vdW-DF2": 5.75}, {"member": "Hg_Mo in MoSe₂", "HSE06": 6.54, "r²SCAN+rVV10": 6.14, "rev-vdW-DF2": 6.06}, {"member": "Hg_Mo in MoTe₂", "HSE06": 4.43, "r²SCAN+rVV10": 4.23, "rev-vdW-DF2": 4.27}, {"member": "Hg_B in h-BN", "note": "The defect bends or strains the whole cell, so its energies depend on the cell's size, and a substrate would change them.", "HSE06": 9.96, "r²SCAN+rVV10": 9.83, "rev-vdW-DF2": 9.43}], "agreement": {"margin": 0.1, "all methods": {"on_each_member's_sign": {"agree": 6, "disagree": 0}, "on_each_pair's_order": {"agree": 15, "disagree": 0}}, "r²SCAN+rVV10 against HSE06": {"on_each_member's_sign": {"agree": 6, "disagree": 0}, "on_each_pair's_order": {"agree": 15, "disagree": 0}, "mean_difference": -0.322, "mean_absolute_difference_as_percent_of_the_mean_size": 4.5, "mean_absolute_difference_in_changes_between_members_as_percent_of_their_mean_size": 6.4}, "rev-vdW-DF2 against HSE06": {"on_each_member's_sign": {"agree": 6, "disagree": 0}, "on_each_pair's_order": {"agree": 15, "disagree": 0}, "mean_difference": -0.428, "mean_absolute_difference_as_percent_of_the_mean_size": 6.0, "mean_absolute_difference_in_changes_between_members_as_percent_of_their_mean_size": 6.0}}}, {"quantity": "the (+1/0) level, in eV above the middle of each method's own gap", "methods_and_checks": ["Plane-wave DFT, of single defects or pairs in free-standing monolayers, in cells of 72 to 252 sites at Γ, with no spin–orbit coupling. Each charge's lowest shape and spin was searched for, and charged cells are corrected to a lone defect. HSE06, r²SCAN+rVV10 and rev-vdW-DF2 are relaxed on their own lattices. The screened hybrid, whose exact exchange follows the sheet's screening, is a single point on HSE06's structure. X_Y is X on a site of Y, v a vacancy, ad an adatom and i an interstitial. The levels missed their lab check, by about 15% of the gap against 12 that were measured on substrates, and ordered those no better than chance. HSE06's type of doping was right in 24 of 26 cases. No formation energy was checked against a measurement."], "members": [{"member": "Hg_Mo in MoS₂", "note": "HSE06's gap is 2.22 eV.", "HSE06": -0.7, "screened hybrid": -0.68, "r²SCAN+rVV10": -0.68, "rev-vdW-DF2": -0.64}, {"member": "Hg_W in WS₂", "note": "HSE06's gap is 2.36 eV.", "HSE06": -0.76, "screened hybrid": -0.74, "r²SCAN+rVV10": -0.72, "rev-vdW-DF2": -0.7}, {"member": "Hg_W in WSe₂", "note": "HSE06's gap is 2.08 eV.", "HSE06": -0.79, "screened hybrid": -0.76, "r²SCAN+rVV10": -0.74, "rev-vdW-DF2": -0.7}, {"member": "Hg_Mo in MoSe₂", "note": "HSE06's gap is 1.98 eV. At the charge +1, r²SCAN+rVV10 has another shape or spin than HSE06, and rev-vdW-DF2 starts from that.", "HSE06": -0.73, "screened hybrid": -0.73, "r²SCAN+rVV10": -0.68, "rev-vdW-DF2": -0.63}, {"member": "Hg_Mo in MoTe₂", "note": "HSE06's gap is 1.57 eV.", "HSE06": -0.42, "screened hybrid": -0.33, "r²SCAN+rVV10": -0.34, "rev-vdW-DF2": -0.42}, {"member": "Hg_B in h-BN", "note": "HSE06's gap is 5.67 eV.", "HSE06": -2.76, "screened hybrid": -2.6, "r²SCAN+rVV10": -2.86, "rev-vdW-DF2": -2.57}], "agreement": {"margin": 0.1, "all methods": {"on_each_member's_sign": {"agree": 6, "disagree": 0}, "on_each_pair's_order": {"agree": 9, "disagree": 0, "too_close_to_tell": 6}}, "screened hybrid against HSE06": {"on_each_member's_sign": {"agree": 6, "disagree": 0}, "on_each_pair's_order": {"agree": 9, "disagree": 0, "too_close_to_tell": 6}, "mean_difference": 0.0533, "mean_absolute_difference_as_percent_of_the_mean_size": 5.2, "mean_absolute_difference_in_changes_between_members_as_percent_of_their_mean_size": 8.5}, "r²SCAN+rVV10 against HSE06": {"on_each_member's_sign": {"agree": 6, "disagree": 0}, "on_each_pair's_order": {"agree": 9, "disagree": 0, "too_close_to_tell": 6}, "mean_difference": 0.0233, "mean_absolute_difference_as_percent_of_the_mean_size": 5.5, "mean_absolute_difference_in_changes_between_members_as_percent_of_their_mean_size": 8.3}, "rev-vdW-DF2 against HSE06": {"on_each_member's_sign": {"agree": 6, "disagree": 0}, "on_each_pair's_order": {"agree": 9, "disagree": 0, "too_close_to_tell": 6}, "mean_difference": 0.0833, "mean_absolute_difference_as_percent_of_the_mean_size": 8.1, "mean_absolute_difference_in_changes_between_members_as_percent_of_their_mean_size": 9.2}}}, {"quantity": "the (0/-1) level, in eV above the middle of each method's own gap", "methods_and_checks": ["Plane-wave DFT, of single defects or pairs in free-standing monolayers, in cells of 72 to 252 sites at Γ, with no spin–orbit coupling. Each charge's lowest shape and spin was searched for, and charged cells are corrected to a lone defect. HSE06, r²SCAN+rVV10 and rev-vdW-DF2 are relaxed on their own lattices. The screened hybrid, whose exact exchange follows the sheet's screening, is a single point on HSE06's structure. X_Y is X on a site of Y, v a vacancy, ad an adatom and i an interstitial. The levels missed their lab check, by about 15% of the gap against 12 that were measured on substrates, and ordered those no better than chance. HSE06's type of doping was right in 24 of 26 cases. No formation energy was checked against a measurement."], "members": [{"member": "Hg_Mo in MoS₂", "note": "HSE06's gap is 2.22 eV.", "HSE06": 0.2, "screened hybrid": 0.21, "r²SCAN+rVV10": 0.2, "rev-vdW-DF2": 0.24}, {"member": "Hg_W in WS₂", "note": "HSE06's gap is 2.36 eV.", "HSE06": 0.2, "screened hybrid": 0.21, "r²SCAN+rVV10": 0.22, "rev-vdW-DF2": 0.22}, {"member": "Hg_W in WSe₂", "note": "HSE06's gap is 2.08 eV.", "HSE06": 0.05, "screened hybrid": 0.07, "r²SCAN+rVV10": 0.09, "rev-vdW-DF2": 0.13}, {"member": "Hg_Mo in MoSe₂", "note": "HSE06's gap is 1.98 eV.", "HSE06": 0.04, "screened hybrid": 0.08, "r²SCAN+rVV10": 0.09, "rev-vdW-DF2": 0.14}, {"member": "Hg_Mo in MoTe₂", "note": "HSE06's gap is 1.57 eV.", "HSE06": 0.11, "screened hybrid": 0.18, "r²SCAN+rVV10": 0.2, "rev-vdW-DF2": 0.22}, {"member": "Hg_B in h-BN", "note": "HSE06's gap is 5.67 eV.", "HSE06": -0.45, "screened hybrid": -0.22, "r²SCAN+rVV10": -0.55, "rev-vdW-DF2": -0.38}], "agreement": {"margin": 0.1, "all methods": {"on_each_member's_sign": {"agree": 4, "disagree": 0, "too_close_to_tell": 2}, "on_each_pair's_order": {"agree": 6, "disagree": 0, "too_close_to_tell": 9}}, "screened hybrid against HSE06": {"on_each_member's_sign": {"agree": 4, "disagree": 0, "too_close_to_tell": 2}, "on_each_pair's_order": {"agree": 9, "disagree": 0, "too_close_to_tell": 6}, "mean_difference": 0.0633, "mean_absolute_difference_as_percent_of_the_mean_size": 36.2, "mean_absolute_difference_in_changes_between_members_as_percent_of_their_mean_size": 34.3}, "r²SCAN+rVV10 against HSE06": {"on_each_member's_sign": {"agree": 4, "disagree": 0, "too_close_to_tell": 2}, "on_each_pair's_order": {"agree": 9, "disagree": 0, "too_close_to_tell": 6}, "mean_difference": 0.0167, "mean_absolute_difference_as_percent_of_the_mean_size": 28.6, "mean_absolute_difference_in_changes_between_members_as_percent_of_their_mean_size": 29.6}, "rev-vdW-DF2 against HSE06": {"on_each_member's_sign": {"agree": 4, "disagree": 0, "too_close_to_tell": 2}, "on_each_pair's_order": {"agree": 6, "disagree": 0, "too_close_to_tell": 9}, "mean_difference": 0.07, "mean_absolute_difference_as_percent_of_the_mean_size": 40.0, "mean_absolute_difference_in_changes_between_members_as_percent_of_their_mean_size": 16.9}}}]}